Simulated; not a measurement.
{"formula": "Hf5Mn4Ni", "space_group": "P4/mmm", "property": "altermagnetism and spin splitting", "method": {"name": "r²SCAN", "program": "dft", "known_error": "Its classing of a given order agreed with a second analysis for all 137 antiferromagnets in our tests, so it is as sure as the calculated order and structure."}, "notes": ["The values leave out spin–orbit coupling.", "The remaining notes are on the crystal's structure and ground state.", "r²SCAN can give a metal moments that are too large, or that the real one lacks, and can choose the wrong order.", "r²SCAN's large moments on Mn made several metals' volumes over 5% too large in our tests."], "caution": "The crystal's structure or ground state is in some doubt; see the notes after the results.", "structure": {"cell": {"a": 3.169, "c": 16.518}, "sites": [["Hf", "1a", 0, 0, 0], ["Hf", "2g", 0, 0, 0.2191], ["Hf", "2g", 0, 0, 0.4033], ["Mn", "2h", 0.5, 0.5, 0.1115], ["Mn", "2h", 0.5, 0.5, 0.313], ["Ni", "1d", 0.5, 0.5, 0.5]], "relaxed_in": "r²SCAN", "starting_structure": "a calculated one from the Alexandria database"}, "values": {"is_altermagnet": false, "largest_spin_moment_within_a_sphere_μB": 3.46}, "ground_state": {"method": "r²SCAN", "program": "dft", "energy_above_hull_meV_per_atom": 110, "magnetic_order": "antiferromagnetic", "kind_of_order_is_decided_in_this_method": false}, "notes_on_the_results": {"notes": ["In the calculated order, spins are parallel out to 12.68 Å, and opposed in all of the Mn1–Mn1 pairs at 12.83 Å and in none at 13.07 Å. An element's sites are numbered as they come in the structure. The real crystal's pattern can be another.", "It isn't an altermagnet, since a translation takes one spin's atoms to the other's, which makes the two spins' bands the same at every k-point. None of the orders that were searched is one.", "The remaining notes are on the crystal's structure and ground state.", "The magnetic order is undecided, since the lowest states are too close to rank with confidence."]}}